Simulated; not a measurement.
{"formula": "LiSn2IBr4", "space_group": "C2/m", "property": "refractive index and optical absorption", "method": {"name": "r²SCAN+rVV10 by independent particles, moved to HSE06's gap, without excitons, local fields, phonons or spin–orbit coupling", "program": "dft", "known_error": "In our tests on 54 crystals with direct gaps over 1.2 eV, it missed the refractive index measured below the gap by 3% on average, while Abbe numbers were about a quarter too high, and absorption near the edge was often only half the measured."}, "notes": ["If p, d or f levels of I form a band edge, spin–orbit coupling mixes them, which can shrink the spread between polarisations.", "The onsets share the error of HSE06's gap. In our tests on 31 oxides and halides of Zn, Cd, Ga, In, Ge, Sn or Sb, HSE06's gap was nearly always narrower than the measured one, by 0.55 eV on average.", "Coordinates of k are in the reciprocal axes of the conventional cell.", "The remaining notes are on the crystal's structure and ground state.", "The gap of a halide in r²SCAN+rVV10 is typically 25 to 35% too narrow, by our tests.", "With spin–orbit coupling a gap in r²SCAN+rVV10 is usually too narrow, so it needn't be nearer the real one than the gap without."], "caution": "Some of these results are doubtful; see the notes after them.", "structure": {"cell": {"a": 13.047, "b": 4.101, "c": 9.707, "beta": 115.92}, "sites": [["Li", "2a", 0, 0, 0], ["Sn", "4i", 0.192, 0, 0.744], ["I", "2d", 0, 0.5, 0.5], ["Br", "4i", 0.1646, 0, 0.2925], ["Br", "4i", 0.3826, 0, 0.0586]], "relaxed_in": "r²SCAN+rVV10", "starting_structure": "a calculated one from the Alexandria database"}, "values": {"refractive_index_at_long_wavelengths": 2.47, "electronic_permittivity": 6.11, "refractive_index_at_589_nm": 2.69, "refractive_index_at_589_nm_by_polarisation": {"at 30° from c": 2.43, "along b": 2.75, "at 56° from a": 2.88}, "birefringence_at_long_wavelengths": 0.31, "birefringence_at_589_nm": 0.449, "abbe_number": 8.1, "onset_of_direct_absorption_at_1_per_μm_eV": 3.05, "onset_above_band_gap_eV": 0.07, "onset_of_direct_absorption_at_10_per_μm_eV": 3.36, "direct_absorption_at_589_nm_per_μm": 0, "efficiency_of_an_ideal_solar_cell_0.5_μm_thick_by_direct_absorption_percent": 4.1}, "ground_state": {"method": "r²SCAN+rVV10", "program": "dft", "energy_above_hull_meV_per_atom": 28, "magnetic_order": "none"}, "notes_on_the_results": {"notes": ["Every transition is moved up by 0.39 eV, which makes the least direct gap 2.98 eV, as in HSE06. That is also its band gap.", "The transition across r²SCAN+rVV10's least direct gap, at the zone-boundary point k = (1, 0, 0), is allowed: its Kane energy 2|p|²/m is 2.35 eV, as a mean over polarisations.", "Some polarisation reaches 1 per μm at 2.99 eV, and at 3.21 eV all of them do, a spread of 0.22 eV. The first polarisation lies nearly perpendicular to the bc plane and the last along b, 90° apart.", "Up to 10 eV, the mean ε₂, smoothed by 0.1 eV, has peaks of 12 at 4.1 eV and 8.0 at 5.5 eV.", "Sunlight (AM1.5G) offers 2.0 mA/cm² above the band gap of 2.98 eV, of which a film 500 nm thick on a mirror, with no reflection at its front, absorbs 1.7. With only the radiative loss of a perfect absorber with that gap, a film's efficiency would be 4.1%.", "Spin–orbit coupling, which is left out, narrows the least direct gap by 0.19 eV, and may move the onsets by as much."]}, "run_times": {"this_property": ["HSE06 single point with band energies (8 atoms, 54 k-points, bands at 6 k-points): 17 s on 16 vCPUs (Intel Xeon).", "r²SCAN+rVV10 single point with independent-particle optics (8 atoms, 80 k-points, 40-point k-mesh for the optics, 80 bands, k·p interpolation between the k-points): 54 s on 4 vCPUs (Intel Xeon).", "r²SCAN+rVV10 single point with independent-particle optics (8 atoms, 80 k-points, 1 k-point for the optics, 18 empty bands): 33 s on 4 vCPUs (Intel Xeon).", "Together these used 10 vCPU-minutes."]}}